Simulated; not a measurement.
{"formula": "ScHfAu", "space_group": "P4mm", "property": "orbital make-up of the electronic states", "method": {"name": "r²SCAN, with Löwdin's projections of the states", "program": "our DFT code", "known_error": "In our tests on 61 crystals, our DFT code and VASP agreed within 0.05 eV on a centre and 1 point on a share nine times in ten, but another choice of orbitals often changes a share by 10 to 60% of itself, and typically moves a centre by 0.1 eV, or by 0.3 for an early metal's d and 0.7 for a metal's p."}, "notes": ["Our DFT code projects the states on free atoms' orbitals, made orthogonal by Löwdin's method, and our own script averages over energy, so counts and shares are approximate.", "A shell's centre is the mean energy of the middle 80% of its filled states, over all its element's atoms, and its marks are the means around their 10% and 90% points. Its count includes its share of the bonds, so a formally empty shell has one too.", "Energies are from the Fermi level, and states are counted down to −12 eV, or −17 for Sc 3d and Hf 5d. A shell may have gaps between its marks, so its centre is a mean and needn't be a level. Weight in a distant band can pull a mark far out, and the centre too.", "Densities of states are of both spins, and are converged to about 5%, except beside narrow peaks and in dips. Those at the Fermi level are averaged over about 0.1 eV, so beside a steep edge they take in its tail.", "The rest of the states lies in shells that aren't named, such as most elements' outer s, or in no orbital, as between the atoms. Most metals' empty p shells aren't projected on, so their neighbours' counts and shares take in part of that weight.", "The d shell of Sc is wide enough to take in part of the neighbours' states, so its weight in the filled states and at the Fermi level can be too high.", "These states are calculated without spin–orbit coupling, which would split Au 5d and Hf 5d."], "caution": "The crystal's structure or ground state is in some doubt; see the notes after the results.", "values": {"filled_shells": {"Sc 3d": {"electrons_per_atom": 1.8, "centre_eV": -2.04, "lower_mark_eV": -5.7, "upper_mark_eV": -0.2}, "Hf 5d": {"electrons_per_atom": 3.1, "centre_eV": -1.64, "lower_mark_eV": -4.6, "upper_mark_eV": -0.4}, "Au 5d": {"electrons_per_atom": 9.6, "centre_eV": -5.35, "lower_mark_eV": -6.1, "upper_mark_eV": -4.2}}, "states_at_the_fermi_level_per_eV_per_atom": 0.7, "mean_states_per_eV_per_atom_in_ranges_from_the_fermi_level": {"−1.5 to 0 eV": 0.81, "−0.3 to 0 eV": 0.75, "0 to 0.3 eV": 0.91, "0 to 1.5 eV": 1.0}, "shares_at_the_fermi_level_percent": {"Sc 3d": 41, "Hf 5d": 33, "Au 5d": 4, "the rest": 22}, "states_at_the_fermi_level_per_eV_per_atom_of_its_element": {"Sc 3d": 0.87, "Hf 5d": 0.7, "Au 5d": 0.088}}, "structure": {"cell": {"a": 3.303, "c": 11.324}, "sites": [["Sc", "1a", 0, 0, 0], ["Sc", "1a", 0, 0, 0.3073], ["Hf", "1a", 0, 0, 0.6217], ["Hf", "1b", 0.5, 0.5, 0.7996], ["Au", "1b", 0.5, 0.5, 0.1515], ["Au", "1b", 0.5, 0.5, 0.4675]], "relaxed_in": "r²SCAN", "starting_structure": "a calculated one from the Alexandria database"}, "ground_state": {"method": "r²SCAN", "program": "our DFT code", "energy_above_hull_meV_per_atom": 78, "magnetic_order": "antiferromagnetic", "kind_of_order_is_decided_in_this_method": false}, "notes_on_the_results": {"notes": ["Within 1.5 eV of the Fermi level the density of states, per eV and atom and averaged over about 0.1 eV, is highest (1.23) at +0.55 eV. Within 1.5 eV of the Fermi level it is lowest (0.54) at the lower end of that range.", "The remaining notes are on the crystal's structure and ground state.", "The magnetic order is undecided, since the lowest states are too close to rank with confidence. DFT often gives a metal weak moments that the real one lacks, so this one's may not be real."]}, "run_times": {"this_property": ["Our DFT code, r²SCAN single point with density of states (12 atoms, 363 k-points, 1,200-point k-mesh for the density of states, spin-polarised): 3.1 min on 16 vCPUs (AMD EPYC)."]}}